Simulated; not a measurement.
{"formula": "RbPdTe", "space_group": "C2/m", "property": "electric field gradients and quadrupole couplings", "method": {"name": "r²SCAN+rVV10", "program": "our DFT code", "known_error": "In our tests on 74 crystals, 83 quadrupole couplings of various elements lay typically 10% from the measured ones, and within 25% four times in five, though small ones can be far off."}, "notes": ["The gradients are for atoms at rest. Vzz is the tensor's principal value of largest size. A coupling is the size of eQVzz/h, for the isotope's tabulated quadrupole moment Q (Stone, IAEA, INDC(NDS)-0833, 2021).", "Spin–orbit coupling is left out, which can move the gradients at and beside Te. In our tests it moved some heavy elements' by next to nothing, and Bi's in Bi₂Se₃ by over half.", "The gradient at Pd is what is left of large parts that cancel. In our repeats of gradients over 0.3 × 10²¹ V/m² that passed our other checks, our DFT code's and VASP's sizes differed by over a quarter at 3 of 36 sites of Pd and 12 of 55 of Pt."], "caution": "Some of these results are doubtful; see the notes after them.", "structure": {"cell": {"a": 13.425, "b": 4.625, "c": 6.536, "beta": 107.4}, "sites": [["Rb", "4i", 0.1063, 0, 0.295], ["Pd", "4i", 0.2073, 0, 0.8897], ["Te", "4i", 0.3772, 0, 0.2337]], "relaxed_in": "r²SCAN+rVV10", "starting_structure": "a guess, made by putting other elements into another crystal's structure, and relaxing or resizing it with learned potentials"}, "values": {"sites": {"Rb": {"Vzz_1e21_V_per_m2": -2.55, "asymmetry": 0.23, "Vzz_axis": "at 16° to its shortest bond (to Pd)", "isotope": "87Rb", "quadrupole_coupling_size_MHz": 8.23, "highest_NQR_line_MHz": 4.15}, "Pd": {"Vzz_1e21_V_per_m2": 4.35, "asymmetry": 0.98, "isotope": "105Pd", "quadrupole_coupling_size_MHz": 69.5, "highest_NQR_line_MHz": 18.4}, "Te": {"Vzz_1e21_V_per_m2": -36.1, "asymmetry": 0.2}}}, "ground_state": {"method": "r²SCAN+rVV10", "program": "our DFT code", "energy_above_hull_meV_per_atom": 33, "magnetic_order": "none"}, "notes_on_the_results": {"notes": ["At Pd and Te, a coarser mesh of k-points may change the gradient by up to a quarter, or by 0.04 × 10²¹ V/m² where it is small.", "Where the asymmetry is near 1, Vzz's sign and axis say little.", "The remaining notes are on the crystal's structure and ground state.", "Learned potentials relaxed some other structures of this formula and put them higher, and DFT didn't calculate them, so one may still be lower."]}, "run_times": {"this_property": ["Our DFT code, r²SCAN+rVV10 single point with electric field gradients, 2 runs (6 atoms): 35 s (1,024 k-points) and 37 s (2,000 k-points) on 16 vCPUs (Intel Xeon)."]}}